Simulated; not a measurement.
{"formula": "SrBi6O4(PO4)4", "space_group": "P-1", "property": "point defect", "of": {"defect": "Sr on Bi's site", "site": ["Bi", "2i", 0.4352, 0.7892, 0.0837]}, "method": {"name": "HSE06 supercell at one k-point, with the atoms held where r²SCAN left them after a search in PBEsol, and corrected for its size", "program": "VASP 6.6.1, with our DFT code for the band gap and the permittivities, and pydefect 0.10.1 for the correction", "known_error": "This sort of defect wasn't checked systematically, but donors' levels deeper than 0.1 eV were 0.3 eV from measured ones on average, and anion vacancies' 0.5 eV; it binds localised holes less deeply than our study in r²SCAN, by up to 2 eV in the widest gaps."}, "notes": ["This Sr has no valence electron left to give once the defect's charge is −1, so at +1 the further holes are on the host's atoms. Only the nearest neighbours are listed, so longer bonds may be left out.", "In such a compound of Bi, HSE06's gap may be too wide as well as too narrow, and the levels' depths err with it.", "The remaining notes are on the crystal's structure and ground state.", "With spin–orbit coupling a gap in r²SCAN is usually too narrow, so it needn't be nearer the real one than the gap without."], "caution": "Some of these results are doubtful; see the notes after them.", "values": {"host_band_gap_eV": 4.93, "stable_charges": null, "transition_levels": [{"charges": "+1/-1", "above_valence_band_eV": null, "below_conduction_band_eV": null}]}, "structure": {"cell": {"a": 6.979, "b": 7.625, "c": 9.215, "alpha": 107.25, "beta": 93.22, "gamma": 112.18}, "sites": [["Sr", "1a", 0, 0, 0], ["Bi", "2i", 0.1941, 0.6954, 0.6731], ["Bi", "2i", 0.3322, 0.1262, 0.5102], ["Bi", "2i", 0.4352, 0.7892, 0.0837], ["P", "2i", 0.0475, 0.2684, 0.7581], ["P", "2i", 0.3456, 0.3982, 0.2576], ["O", "2i", 0.0477, 0.7891, 0.4142], ["O", "2i", 0.1228, 0.8269, 0.1556], ["O", "2i", 0.1288, 0.261, 0.2782], ["O", "2i", 0.1493, 0.5005, 0.8333], ["O", "2i", 0.2123, 0.1779, 0.76], ["O", "2i", 0.3226, 0.9057, 0.9011], ["O", "2i", 0.353, 0.3261, 0.0844], ["O", "2i", 0.3737, 0.6196, 0.314], ["O", "2i", 0.4449, 0.9702, 0.6343], ["O", "2i", 0.4805, 0.6218, 0.6457]], "relaxed_in": "r²SCAN", "starting_structure": "a measured one from the Crystallography Open Database"}, "ground_state": {"method": "r²SCAN", "program": "our DFT code", "energy_above_hull_meV_per_atom": 0, "magnetic_order": "none"}, "notes_on_the_results": {"notes": ["Charges from +3 to −1 were calculated, in a supercell of 93 atoms whose images lie 10.1 Å apart. There, at one mean-value k-point, away from Γ, VASP relaxed 17 defect structures with PBEsol, and then, with r²SCAN, the best at each charge that the defect held. A relaxation stops, often at its first step in the second functional, once it is predicted to gain under 4 meV more in the first or 8 meV in the second, and that gain is counted. One that runs out of steps may have up to 50 meV left. The size correction (after Kumagai and Oba) uses a static permittivity of 17 to 58 by axis. Of three sites it is on the one that is lowest at a charge of −1, by 0.12 and 0.39 eV in PBEsol. Its other charges were started only there, and on another site its levels may differ.", "VASP then ran HSE06 on three of the defect's structures and on the perfect cell, with the atoms held. Those are the states that were stable in r²SCAN or might become so, and the hybrid hasn't tested any other charge. The valence-band top is the perfect cell's highest level, moved by r²SCAN's step from its k-point to the true top, and the gap of 4.9 eV is HSE06's by our DFT code. These values leave out spin–orbit coupling, which narrows the ground state's gap by 0.55 eV.", "As the Fermi level rises through the gap, the defect's charge seems to go from +1 to −1. (+1/−1) isn't settled: at a charge of 0, the study in r²SCAN, with self-interaction taken out, traps its hole, and the hybrid binds it less than that study does, and by under 0.6 eV if at all, on a structure from that study. Whatever that state's energy, the charges +1 and −1 cross 0.67 eV above the valence-band top and 4.26 eV below the conduction-band bottom, so the acceptor level is at least that deep. The charge of +1 may not be stable at all, since the state at a charge of 0 may lie lower.", "Counting from the valence-band top, the study from r²SCAN's energies, in the same gap, has (+1/0) unsettled at 0.44 eV; (0/−1) at 0.84 eV. That study's energy at a charge of 0 isn't plain r²SCAN's, whose self-interaction tends to spread a carrier. The trapped hole's energy is taken from its orbital, as calculated in the same structure without that carrier.", "At a charge of −1, it has 9 O at 2.50 to 3.02 Å, where Bi had 8 O at 2.26 to 2.77 Å, and lies 0.3 Å off the site. At a charge of +1, it has 9 O at 2.53 to 2.81 Å, where Bi had 7 O at 2.26 to 2.70 Å, and lies 0.5 Å off the site, and one O atom has moved 1.2 Å off its site, and two O have formed a bond of 1.48 Å.", "With self-interaction taken out, the study in r²SCAN traps a hole 0.84 eV from the valence-band top, at a charge of 0. Methods can differ by half an eV or more on such a carrier, even on one structure.", "These further numbers aren't settled. A state at a charge of 0 isn't counted, since a carrier is bound less than in r²SCAN with its self-interaction taken out. If it is counted, then by HSE06's own states, at +1, 0 and −1, the metastable (0/−1) lies 0.37 eV above the valence-band top.", "The remaining notes are on the crystal's structure and ground state.", "Without spin–orbit coupling, a wide gap in r²SCAN of an oxide of Bi is typically within about 10% of the measured edge of absorption."]}, "run_times": {"this_property": ["Our DFT code, r²SCAN single point (31 atoms, 24 k-points): 7 s on 16 vCPUs (AMD EPYC).", "Our DFT code, HSE06 single point with band energies (31 atoms, 18 k-points, bands at 4 k-points): 3.6 min on 16 vCPUs (AMD EPYC).", "Our DFT code, r²SCAN single point with band energies (31 atoms, 60 k-points, bands at 4 k-points): 19 s on 16 vCPUs (AMD EPYC).", "Our DFT code, r²SCAN DFPT Γ-point phonons, permittivity and Born charges with their ground state (31 atoms, 24 k-points, further k-points of its own for the field's response): 2.0 min on 16 vCPUs (AMD EPYC).", "pydefect, finite-size charge corrections, 28 runs: 2 to 4 s each on 4 vCPUs, summing to 70 s.", "Its runs, timed or not, include those on the perfect crystal, and the semilocal search for the defect's structures."]}}